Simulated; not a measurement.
{"film": "amorphous SiOCN with 11% H", "guest": "Sc", "charge": "+1", "method": "Plane-wave PAW DFT in our DFT code, at Γ, in fixed periodic cells with one added atom of the guest. Many starts were proposed by a learned potential, and r²SCAN found every structure here, with a cutoff of 330 eV, coarse grids and a held total spin. Energies are single points at those structures, with a free spin and the program's search for lower electronic states, in r²SCAN, r²SCAN+rVV10 and PBEsol at 570 eV, and in HSE06 and DD-PBE0 at 510 eV. (The cutoffs are smooth, and the program's warnings quote their upper ends, 10% higher.) Another method may prefer another site, spin or path than r²SCAN's. DD-PBE0 is PBE0 with 1/ε∞ of exact exchange, here 0.36. A full shell with a wide gap was tested for a magnetic state only in r²SCAN. There is no spin–orbit coupling, and no thermal or zero-point term. A cell's highest filled and lowest empty Kohn–Sham levels are given where they lie at the guest, shifted for its images, which can put them outside the gap.", "cells": "The film is modelled by 5 periodic cells, with no surface, which were chosen from 12 for a low energy and a wide gap. Each was built from chosen groups, with no dangling bond, by Wooten, Winer and Weaire's bond switching on our own rough springs, at a chosen 2.25 g/cm³, so its chemistry is assumed, and a deposited film has more defects. The learned potential PET-MAD-S 1.6 then relaxed each, with or without a brief anneal, and kept whichever of 40 or more local disturbances lowered it, and r²SCAN+rVV10 relaxed it to zero stress. This record uses 3 of them.", "check_against_measurements": "This film and charge haven't been checked. In the method's main check, which it missed, singly charged ions' barriers in SiO₂ and As₂Se₃ were about a quarter too low. Six looser comparisons were from 56% too low to 31% too high, and four disputed or doubtful measurements were missed by factors of 2 to 9.", "known_errors": "Cells' barriers scatter by a median 21% of their mean. A missed chain leaves a barrier too high, and a missed site too low. Searched twice as hard from another seed, 11 barriers under 2.8 eV moved by a mean of 7% (37% at worst). Higher ones are usually too high: 11 moved by a mean of 12% (39% at worst), mostly downwards. The RPA, at r²SCAN's structures, differed from 113 full shells' barriers by a mean of 4%, and VASP's r²SCAN from 14 barriers by 1%. In cells four times as large, 9 barriers at charge +1 moved by a mean of 1.4%, and 3 other saddles weren't found again. Real films have rarer and deeper traps, and other defects, than a few small cells do.", "film_alone": {"atoms_in_a_cell": {"Si": 40, "O": 40, "N": 18, "C": 10, "H": 14}, "density_g_per_cm3": 2.35, "r²SCAN_permittivity_at_Γ_as_a_median_of_three_cells": {"static": 4.79, "optical": 2.75}, "gap_at_Γ_eV": {"r²SCAN": 4.75, "r²SCAN+rVV10": 4.66, "PBEsol": 4.15, "HSE06": 5.63, "DD-PBE0": 7.36}}, "definitions": "A cell's barrier is the highest top on the lowest chain of hops found that takes the guest from its lowest site to a site at least 10 Å away, and counts from the lowest site. The search, in r²SCAN, pulled the guest from the low sites in many directions, ran elastic bands between some of them, converged the saddles that mattered, and relaxed to both sides of each. The other methods were run only at the first site and r²SCAN's one or two highest tops, so they can miss their own highest. It's that atom's own barrier, with no field and no other defect. The charge is the whole cell's, and the barrier has no correction for its images. The film's strain energy is that of its atoms as they stand, with the guest taken away, over the untouched film. Its lasting change compares the last site with the first, each emptied and relaxed. Two of the film's atoms count as bonded up to 0.33 Å over their covalent radii's sum, unless both are Si, Ge, B or P and they share two or more N, O or C neighbours. A bond is listed as broken or made only if their distance also changes by over 0.5 Å, and a metal's contacts with metals, Si or Ge aren't listed.", "this_charge's_mean_energy_over_the_stablest_at_mid-gap_eV": {"r²SCAN": 0.0, "HSE06": 0.0}, "mean_barrier_eV": {"r²SCAN": 3.17, "r²SCAN+rVV10": 3.19, "PBEsol": 3.09, "HSE06": 3.24, "DD-PBE0": 3.32}, "methods_spread_percent_of_r²SCAN's": 7, "methods_agree_on_the_cells'_order": true, "rates": {"about": "log₁₀ of the rate a second of such a move, from each method's mean barrier, with an assumed prefactor of 10¹³ a second, no field, and the film and the charge unchanged. An error of 0.2 eV is 1.5 powers of ten at 400 °C.", "100 °C": {"r²SCAN": -29.8, "r²SCAN+rVV10": -30.1, "PBEsol": -28.7, "HSE06": -30.8, "DD-PBE0": -31.8, "r²SCAN's_slowest_and_fastest_cells": [-33.2, -23.7]}, "400 °C": {"r²SCAN": -10.7, "r²SCAN+rVV10": -10.9, "PBEsol": -10.1, "HSE06": -11.3, "DD-PBE0": -11.9, "r²SCAN's_slowest_and_fastest_cells": [-12.6, -7.3]}}, "by_cell": {"cell 1": {"search": "12 paths that a learned potential proposed, 1021 pulls (135 of them drawing together atoms of the film that had lost a bond) and 28 bands met 279 sites and 90 converged saddles, in 31,705 force calls, of which the last 1,754 gained little or nothing.", "barrier_eV": {"r²SCAN": 2.72, "r²SCAN+rVV10": 2.7, "PBEsol": 2.53, "HSE06": 2.8, "DD-PBE0": 2.87}, "r²SCAN": {"lowest_site": {"film's_bonds_changed": {"broken": {"N–H": 1}}, "neighbours_Å": "H 1.79, N 2.08, O 2.17, O 2.21, O 2.28, N 2.68", "guest's_Bader_charge_e": 1.97, "cell's_moment_μB": 0, "highest_filled_level": {"over_the_film's_valence_edge_eV": -0.19, "share_on_the_guest": 0.15}, "lowest_empty_level": {"over_the_film's_valence_edge_eV": 3.58, "share_on_the_guest": 0.67}, "film's_strain_energy_eV": 6.34, "atoms_within_3.6_Å_of_the_guest_xyz": "H 0.04 1.46 -1.02; N 0.64 -1.60 -1.16; O 0.28 0.53 2.08; O -2.09 0.11 -0.73; O 1.93 -0.83 0.86; N -1.68 -1.68 1.25; Si 2.12 -1.97 -0.41; Si 1.54 -0.60 2.45; H -1.48 -2.49 0.65; Si -2.86 -0.62 0.56; Si 0.14 -1.52 -2.78; N 0.18 0.14 -3.52; Si -0.79 0.85 3.38; O 1.04 3.40 0.36"}, "highest_top": {"distance_from_the_lowest_site_Å": 4.6, "film's_bonds_changed_since_then": "none", "guest's_Bader_charge_e": 1.94, "cell's_moment_μB": 0, "lowest_empty_level": {"over_the_film's_valence_edge_eV": 2.78, "share_on_the_guest": 0.77}, "film's_strain_energy_eV": 7.29, "atoms_within_3.6_Å_of_the_guest_xyz": "H 0.92 -1.22 -0.80; O -1.32 -0.98 -1.26; O 0.33 -1.40 1.51; O 1.15 1.78 0.76; O -2.30 -0.32 0.95; O 2.74 -0.65 0.48; Si 0.34 2.89 -0.21; N 0.33 2.31 -1.82; O 0.60 -0.17 -2.93; Si 2.04 -1.37 1.74; Si -2.68 -1.42 -0.31; Si -0.91 -0.75 -2.87; O -1.20 2.88 0.25; Si -0.84 -2.61 1.78; Si 1.38 1.23 -2.74; O 2.70 0.86 -1.91; H 0.41 -3.29 -0.82; N -2.02 -2.87 0.48"}, "hops": [{"neighbours_at_the_top_Å": "H 1.72, O 2.05, O 2.27, O 2.32, O 2.34, O 2.58, O 2.71", "guest_moves_Å": 4.3, "film's_largest_move_Å": 4.6, "lesser_sites_passed": 2}, {"neighbours_there_Å": "H 1.75, O 2.09, O 2.19, O 2.19, O 2.29, O 2.33, O 2.61", "guest_moves_Å": 3.0, "film's_largest_move_Å": 3.6, "lesser_sites_passed": 1}, {"neighbours_at_the_top_Å": "H 1.78, O 2.06, O 2.09, O 2.17", "neighbours_there_Å": "H 1.77, O 2.08, O 2.15, O 2.21, O 2.41", "guest_moves_Å": 2.8, "film's_largest_move_Å": 1.4}, {"neighbours_there_Å": "H 1.79, N 2.05, O 2.18, N 2.29, O 2.73", "guest_moves_Å": 2.3, "film's_largest_move_Å": 2.8}], "film's_bonds_changed_at_the_end": "none", "lasting_change_in_the_film_eV": 0.0}}, "cell 2": {"search": "6 paths that a learned potential proposed, 325 pulls (56 of them drawing together atoms of the film that had lost a bond) and 12 bands met 142 sites and 33 converged saddles, in 13,497 force calls, of which the last 7,375 gained little or nothing.", "barrier_eV": {"r²SCAN": 3.39, "r²SCAN+rVV10": 3.37, "PBEsol": 3.31, "HSE06": 3.45, "DD-PBE0": 3.52}, "r²SCAN": {"lowest_site": {"film's_bonds_changed": {"broken": {"Si–O": 3, "N–H": 1}, "made": {"Si–H": 1, "Si–N": 1, "Si–O": 1}}, "guest's_Bader_charge_e": 2.13, "cell's_moment_μB": 0, "lowest_empty_level": {"over_the_film's_valence_edge_eV": 2.25, "share_on_the_guest": 0.83}, "film's_strain_energy_eV": 8.27, "atoms_within_3.6_Å_of_the_guest_xyz": "O -1.59 -1.14 0.04; O 1.16 0.46 -1.58; O -0.95 1.40 -1.19; O -0.69 1.55 1.80; O 1.51 2.16 0.76; Si 0.43 1.80 -2.15; O -0.47 -0.99 2.76; Si 0.84 2.05 2.24; Si -2.61 1.21 -1.33; N 2.23 -1.50 1.87; Si 1.11 -0.81 3.11; O 1.43 0.77 3.01; Si -2.77 -2.13 0.59; C -3.20 1.60 0.39"}, "highest_top": {"distance_from_the_lowest_site_Å": 1.0, "film's_bonds_changed_since_then": {"broken": {"Si–N": 1, "Si–O": 1}, "made": {"Si–O": 2}}, "neighbours_Å": "O 1.84, O 2.04, O 2.10, O 2.92", "guest's_Bader_charge_e": 2.05, "cell's_moment_μB": 0, "lowest_empty_level": {"over_the_film's_valence_edge_eV": 1.93, "share_on_the_guest": 0.81}, "film's_strain_energy_eV": 9.38, "atoms_within_3.6_Å_of_the_guest_xyz": "O 0.26 0.57 -1.73; O -1.81 0.31 -0.89; O 0.69 1.74 0.95; Si -1.22 1.31 -2.22; O -1.51 1.31 2.13; Si 0.02 1.73 2.49; N 1.27 -1.81 2.11; O 0.55 0.43 3.27; Si 1.59 2.95 -0.02; O -3.00 -1.51 0.31; Si -3.37 -0.13 -0.49; N 0.57 3.24 -1.29; Si 0.16 -1.14 3.39; O 3.00 0.46 1.91"}, "hops": [{"top_eV": 3.39, "neighbours_at_the_top_Å": "O 1.84, O 2.04, O 2.10, O 2.92", "next_site_eV": 1.21, "neighbours_there_Å": "O 1.86, O 2.06, N 2.17, O 2.21, O 2.29", "guest_moves_Å": 2.1, "film's_largest_move_Å": 3.4, "lesser_sites_passed": 1}, {"top_eV": 1.62, "next_site_eV": 0.47, "neighbours_there_Å": "O 1.81, N 2.14, O 2.17, O 2.57, O 2.79, O 2.90", "guest_moves_Å": 2.1, "film's_largest_move_Å": 0.8}, {"top_eV": 2.41, "neighbours_at_the_top_Å": "H 1.99, N 2.03, O 2.26, O 2.53, O 2.59, O 2.65, O 2.88", "next_site_eV": 0.35, "neighbours_there_Å": "H 1.82, N 2.04, O 2.23, O 2.29, N 2.35", "guest_moves_Å": 2.9, "film's_largest_move_Å": 2.1}, {"top_eV": 3.28, "neighbours_at_the_top_Å": "H 1.77, O 2.06, O 2.39, O 2.40, O 2.45, O 2.58, O 2.75", "next_site_eV": 2.91, "neighbours_there_Å": "H 1.79, O 2.15, O 2.23, O 2.26, O 2.48, N 2.48", "guest_moves_Å": 3.5, "film's_largest_move_Å": 1.7, "lesser_sites_passed": 1}, {"top_eV": 3.28, "neighbours_at_the_top_Å": "H 1.77, O 2.17, O 2.23, N 2.35, O 2.77", "next_site_eV": 2.89, "neighbours_there_Å": "H 1.77, O 2.21, O 2.21, O 2.29, O 2.40, O 2.86, O 2.90, N 2.95", "guest_moves_Å": 1.9, "film's_largest_move_Å": 2.0}], "film's_bonds_changed_at_the_end": {"broken": {"Si–H": 1, "Si–N": 1, "Si–O": 1}, "made": {"Si–O": 3}}, "lasting_change_in_the_film_eV": -4.07}}, "cell 3": {"search": "10 paths that a learned potential proposed, 529 pulls (136 of them drawing together atoms of the film that had lost a bond) and 14 bands met 245 sites and 61 converged saddles, in 24,032 force calls, of which the last 7,279 gained little or nothing.", "barrier_eV": {"r²SCAN": 3.42, "r²SCAN+rVV10": 3.5, "PBEsol": 3.42, "HSE06": 3.46, "DD-PBE0": 3.56}, "r²SCAN": {"lowest_site": {"film's_bonds_changed": {"broken": {"Si–O": 1}}, "neighbours_Å": "O 1.85, O 2.08, N 2.30, O 2.35, O 2.42, N 2.61, N 2.89", "cell's_moment_μB": 0, "highest_filled_level": {"over_the_film's_valence_edge_eV": 1.04, "share_on_the_guest": 0.01}, "lowest_empty_level": {"over_the_film's_valence_edge_eV": 3.03, "share_on_the_guest": 0.74}, "film's_strain_energy_eV": 6.96}, "highest_top": {"distance_from_the_lowest_site_Å": 8.6, "film's_bonds_changed_since_then": {"broken": {"Si–N": 2, "Si–O": 1}, "made": {"Si–O": 2, "Si–Si": 1, "Si–N": 1}}, "neighbours_Å": "N 1.80, O 2.08, O 2.29, O 2.92", "cell's_moment_μB": 0, "highest_filled_level": {"over_the_film's_valence_edge_eV": -0.57, "share_on_the_guest": 0.14}, "lowest_empty_level": {"over_the_film's_valence_edge_eV": 2.9, "share_on_the_guest": 0.85}, "film's_strain_energy_eV": 7.46}, "hops": [{"top_eV": 2.98, "top_is": "the highest point of a pull or a band, as no saddle converged", "neighbours_at_the_top_Å": "O 1.84, O 1.95, N 2.11, N 2.16, O 2.60, O 2.77", "next_site_eV": 1.8, "guest_moves_Å": 0.6, "film's_largest_move_Å": 1.6, "lesser_sites_passed": 2}, {"top_eV": 3.39, "neighbours_at_the_top_Å": "O 1.86, O 2.04, N 2.19, O 2.29", "next_site_eV": 2.15, "guest_moves_Å": 2.0, "film's_largest_move_Å": 1.3}, {"top_eV": 3.39, "top_is": "the highest point of a pull or a band, as no saddle converged", "neighbours_at_the_top_Å": "N 1.99, O 2.10, O 2.27, O 2.54", "next_site_eV": 1.02, "neighbours_there_Å": "O 1.88, N 1.98, N 2.46, C 2.55", "guest_moves_Å": 4.4, "film's_largest_move_Å": 1.1, "lesser_sites_passed": 2}, {"top_eV": 2.79, "neighbours_at_the_top_Å": "O 1.91, N 1.97, O 2.29, C 2.31, O 2.44", "next_site_eV": 0.05, "neighbours_there_Å": "N 1.99, C 2.16, O 2.31, O 2.41, O 2.50", "guest_moves_Å": 3.3, "film's_largest_move_Å": 2.5, "lesser_sites_passed": 1}, {"top_eV": 3.42, "neighbours_at_the_top_Å": "N 1.80, O 2.08, O 2.29, O 2.92", "next_site_eV": 2.79, "neighbours_there_Å": "N 1.77, O 2.21, O 2.21, O 2.38, O 2.77", "guest_moves_Å": 4.3, "film's_largest_move_Å": 3.0, "lesser_sites_passed": 4}, {"top_eV": 3.35, "neighbours_at_the_top_Å": "N 1.75, O 2.38, O 2.40", "next_site_eV": 2.46, "neighbours_there_Å": "N 1.82, O 2.40, O 2.46, N 2.55, O 2.81, O 2.88", "guest_moves_Å": 3.8, "film's_largest_move_Å": 2.4, "lesser_sites_passed": 1}], "film's_bonds_changed_at_the_end": {"broken": {"Si–N": 2, "Si–O": 1}, "made": {"Si–O": 2, "Si–Si": 1, "Si–N": 1}}, "lasting_change_in_the_film_eV": 4.64}}}, "doubts": ["Some of these results are doubtful; see the notes after them."], "notes_on_the_results": {"doubts": ["In cell 1 the guest leaves the film damaged, so a lower way probably exists, which may be a collective one.", "The search in cell 1 was still finding lower chains or sites near its end.", "In cell 3 the guest leaves the film damaged, so a lower way probably exists, which may be a collective one."]}, "run_times": ["further relaxations at one charge, in r²SCAN at the searches' cutoff, in our DFT code (123 atoms): 81 s on one H200.", "a stretch of the search for hops, in r²SCAN at the searches' cutoff, in our DFT code, 3 runs (123 atoms): 533 to 2,063 s each on one H200.", "searches for saddles and their ends with a learned potential, and not DFT, 6 runs (123 atoms): 511 to 717 s each on one shared H100.", "saddles from proposed paths, in r²SCAN at the searches' cutoff, in our DFT code (123 atoms): 278 s on one H200.", "bands that could complete a lower chain, in r²SCAN at the searches' cutoff, in our DFT code (123 atoms): 38 s on one H100.", "single points in r²SCAN, with the search for lower states, in our DFT code, 12 runs (122 to 123 atoms): 56 to 1,589 s each on 8 vCPUs (AMD EPYC 9755).", "single points in r²SCAN, then r²SCAN+rVV10, then PBEsol, with the search for lower states, in our DFT code, 9 runs (123 atoms): 182 to 270 s each on 8 vCPUs (AMD EPYC 9755).", "single points in HSE06, then DD-PBE0, with the search for lower states, in our DFT code, 9 runs (123 atoms): 28 to 43 s each on one H100.", "relaxations of the film with the guest taken out, in r²SCAN at the searches' cutoff, in our DFT code, 3 runs (122 atoms): 301 to 706 s each on 4 vCPUs (AMD EPYC 9755).", "further relaxations at one charge, in r²SCAN at the searches' cutoff, in our DFT code, 2 runs (123 atoms): 87 to 102 s each on one H100.", "a stretch of the search for hops, in r²SCAN at the searches' cutoff, in our DFT code, 4 runs (123 atoms): 435 to 2,221 s each on one H100.", "saddles from proposed paths, in r²SCAN at the searches' cutoff, in our DFT code, 2 runs (123 atoms): 158 to 267 s each on one H100."]}